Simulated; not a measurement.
{"formula": "PbMn3(PO4)3", "space_group": "Imma", "property": "band gap and magnetic moments under pressure", "method": {"name": "r²SCAN+U (U = 1.7 eV on Mn), from cells of slightly less and more volume with the shape and atoms relaxed, at 0 K", "program": "dft", "known_error": "In our tests of r²SCAN on nine mostly stiff crystals without moments, the gap's dE/d ln V was on average 1.0 eV from the measured one and its dE/dP 7 meV per GPa, though a soft crystal's error per GPa can be many times that, and those tests say nothing of a magnet's slopes."}, "notes": ["The slopes leave out spin–orbit coupling, which can change them.", "The remaining notes are on the crystal's structure and ground state.", "In our tests on oxides of divalent Mn or Ni, the gap in r²SCAN with a U was mostly too narrow, by up to 1.8 eV.", "r²SCAN+U can choose the wrong magnetic order, or give one to a crystal that really has none."], "caution": "Some of these results are doubtful; see the notes after them.", "structure": {"cell": {"a": 10.328, "b": 13.917, "c": 6.661}, "sites": [["Pb", "4e", 0, 0.25, 0.3864], ["Mn", "4a", 0, 0, 0], ["Mn", "8g", 0.25, 0.6325, 0.25], ["P", "4e", 0, 0.25, 0.908], ["P", "8g", 0.25, 0.073, 0.25], ["O", "8h", 0, 0.1602, 0.0403], ["O", "8i", 0.1181, 0.25, 0.7645], ["O", "16j", 0.1385, -0.0007, 0.1986], ["O", "16j", 0.2076, 0.1333, 0.4287]], "relaxed_in": "r²SCAN+U (U = 1.7 eV on Mn)", "starting_structure": "a measured one from the Crystallography Open Database"}, "values": {"gap_slope_with_pressure_meV_per_GPa": null, "gap_slope_with_log_volume_eV": null, "least_direct_gap_slope_with_log_volume_eV": -1.14, "log_moment_slope_with_log_volume": 0.11, "hydrostatic_bulk_modulus_GPa": 107}, "ground_state": {"method": "r²SCAN+U", "program": "dft", "energy_above_hull_meV_per_atom": 0, "band_gap_eV": 0.5, "band_gap_with_spin_orbit_eV": 0.49, "magnetic_order": "antiferromagnetic"}, "notes_on_the_results": {"notes": ["With 2% less and more volume (steps of 0.02 in ln V), and the shape and atoms relaxed, in the same magnetic order, the pressure changes by +2.24 and −2.03 GPa, which is a bulk modulus of 107 GPa. Each 1% of volume changes a by 0.26%, b by 0.40% and c by 0.34%.", "The r²SCAN+U gap changes by +3 meV when squeezed and by −20 meV when stretched. Those make no single slope, as the top of the valence bands moves to another k-point when stretched. The squeezed side alone gives a dE/d ln V of −0.13 eV and the stretched side −0.99, and neither counts as a result.", "The least direct gap changes by +21 meV when squeezed and by −25 meV when stretched, so its dE/d ln V is −1.14 eV and its dE/dP is 10.6 meV per GPa.", "The integral of the spin density's size, which is 0.74 μB per atom, changes by −0.21% when squeezed and by +0.22% when stretched, so d ln m/d ln V is 0.11.", "The remaining notes are on the crystal's structure and ground state.", "The ground state's band edges weren't searched for again with spin–orbit coupling, so its gap with that may be too wide."]}, "run_times": {"this_property": ["r²SCAN+U relaxation in a fixed cell, 6 runs (76 atoms, 54 k-points, spin-polarised): from 55 s (4 steps) to 3.3 min (6 steps) on 16 vCPUs, summing to 14 min.", "r²SCAN+U single point with band energies, 3 runs (76 atoms, 54 k-points, spin-polarised): from 42 s (bands at 20 k-points) to 2.5 min (bands at 41 k-points) on 16 vCPUs, summing to 5.2 min.", "Together these used 5.2 vCPU-hours."]}}